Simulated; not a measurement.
{"step": "Zr(MeCp)2(CH3)* → Zr(MeCp)2* + CH3*", "abbreviations": {"MeCp": "methylcyclopentadienyl, C6H7"}, "face": "ZrSi₂(021)", "about": "Part of a network of reactions for the thermal atomic layer deposition of ZrSi2 on itself. The slab was cut from the crystal at rev-vdW-DF2's lattice (a = 3.698, b = 14.789, c = 3.674 Å), and is 8.9 Å thick, with its lowest 56% of atoms held and Si outermost. In rev-vdW-DF2 it had the lowest surface energy, by only 2.8%, of 36 endings of 9 low-index faces that aren't polar, each in its smallest cell, at chemical potentials midway between those of the film's equilibria with its two neighbouring solids. In rev-vdW-DF2's tests of this slab with Cl, CO and an adatom, a finer k-mesh than the energies' moved an energy of adsorption by up to 0.02 eV (1.3%), a wider cell (where the site was the same) by 0.03 eV (2.3%), and more held layers by 0.10 eV (7.1%), where the percentages are of those energies' mean size. By rev-vdW-DF2's static energies this ending would take up more Si even at the film's Si-poor limit, so a lone fragment here binds to a face that would probably be partly covered.", "method": "Plane-wave PAW DFT in our DFT code. rev-vdW-DF2 made the structures and vibrations, from starts that learned potentials proposed, and r²SCAN+rVV10, optB88-vdW and RPBE are single points on those structures. optB88-vdW is close kin to rev-vdW-DF2, so their agreement shows little, and RPBE has no dispersion, so it binds large fragments too weakly. A star marks what is adsorbed. Each fragment is alone in its cell on a clean face, where a film that grows is crowded and rough. Energies are electronic, with no zero-point energy unless they say so. The slab is Zr30Si60, with its lowest 50 atoms held, in a cell of 1.53 nm² by 27.5 Å, with a dipole correction. Its k-mesh is 2×2 shifted for structures and 2×2 shifted for energies, which are extrapolated from a Gaussian smearing of 0.2 eV. Each energy had a search for lower electronic states. rev-vdW-DF2's also tested for a magnet, and the other methods have spin only where it found one. Wavenumbers are with the slab held still, so by the reduced mass the stretch of a bond to one of its atoms is too low, by up to about half where that atom is much the lighter. Reactants and products are each at their lowest found, and apart, from runs that aren't among those timed here. Atoms count as bonded within 1.22 times the sum of their covalent radii plus 0.1 Å, and hollows of different stacking aren't told apart.", "search": "The learned potential PET-MAD began 18 scans and 40 guesses with the bonds half made, and refined the lowest, which it also tried at 24 other places. Another learned potential climbed from 32 copies of the lowest tops. DFT tried 3 of the lowest paths, and a lower one may exist. Moves between sites and conformers are taken to be faster than the step. One calculator jumped between all these structures, which is the likely cause of any warning on its trajectory's energy.", "known_errors": ["Against 15 barriers of small molecules on Ru, Rh, Ir and NiAl, derived from measurements (three are those of functionals that match molecular beams, one of them RPBE), the mean absolute error was 0.41 eV (46% of the mean size) in rev-vdW-DF2, 0.50 (55%) in r²SCAN+rVV10, 0.35 (39%) in optB88-vdW and 0.16 (18%) in RPBE. On average rev-vdW-DF2 put the 7 from the gas 0.56 eV (77%) too low, the 5 splittings on the surface 0.29 eV (31%) too low and the 3 recombinations 0.28 eV (22%) too high. In rev-vdW-DF2, 29 differences between them of over 0.2 eV (0.87 on average) were 58% off, and 86% had the right sign. So rev-vdW-DF2 missed our pass mark (0.2 eV and 25%, with differences under 50% off and 85% right in sign). RPBE met it. Trends between faces are barely tested. No measured case had a halogen, a precursor or a large ligand, or was on Mo or a silicide.", "In all 26 whole reactions that were checked against tabulated enthalpies (of metal halides, carbonyls and RuO₄), all four methods put the way from the gaseous precursor to the film too far uphill, by a mean 1.6 to 1.9 eV a molecule (47% to 57% of the mean size). Their spread doesn't show this error, and how it's shared among the steps is unknown.", "A random 162 steps were searched again on PET-MAD alone, about three times as hard and from another seed. In rev-vdW-DF2 its top was over 0.1 eV lower (about 14% of a typical barrier) in 24, and that much higher in 11. Only 10 of the lower ones were converged saddles that lead to the products, and those were at most 0.5 eV lower.", "As a test of the program alone, VASP made r²SCAN+rVV10 single points on the same structures for 1099 steps of smaller fragments without spin. Its barriers differed from our DFT code's by a mean 0.004 eV (0.6% of their mean size), and by at most 0.03."], "outcome": "The top is a saddle that was converged on DFT's forces, with a negative curvature along its mode. DFT relaxations from its two sides gave the structures before and after it. Those could stop at 0.05 eV/Å, so either may be a shelf and no true minimum.", "top_above_the_reactants_eV": {"rev-vdW-DF2": 0.49, "r²SCAN+rVV10": 0.57, "optB88-vdW": 0.46, "RPBE": 0.43, "range": "0.14 eV, 29% of their mean size (0.11 eV without RPBE)"}, "reaction_energy_eV": {"rev-vdW-DF2": -1.17, "r²SCAN+rVV10": -1.22, "optB88-vdW": -1.15, "RPBE": -1.24, "range": "0.09 eV, 8% of their mean size (0.07 eV without RPBE)", "signs": "agree"}, "rates": {"about": "By transition-state theory, at kT/h over the highest in free energy of the top and the two sides, with no tunnelling, diffusion or count of equivalent paths. Where two fragments meet, a constant is per site, and is to be multiplied by both coverages. The adsorbate's atoms vibrate harmonically on a rigid slab, with imaginary modes and those under 50 cm⁻¹ raised to that, which understates the entropy of what is loosely bound.", "°C": [200, 300, 400], "forward": {"rev-vdW-DF2_zero_point_change_to_the_top_eV": -0.03, "rev-vdW-DF2_prefactor_over_the_top_at_300_°C_per_s": "1.1e+13", "log10_rate_constant_per_s": {"rev-vdW-DF2": [8.1, 9.0, 9.7], "r²SCAN+rVV10": [7.2, 8.3, 9.0], "optB88-vdW": [8.4, 9.3, 9.9], "RPBE": [8.7, 9.5, 10.1], "range": [1.5, 1.2, 1.1], "range_without_RPBE": [1.2, 1.0, 0.9]}}, "backward": {"rev-vdW-DF2_zero_point_change_to_the_top_eV": -0.01, "rev-vdW-DF2_prefactor_over_the_top_at_300_°C_per_s": "2.7e+12", "log10_rate_constant_per_s": {"rev-vdW-DF2": [-5.1, -2.0, 0.1], "r²SCAN+rVV10": [-6.6, -3.2, -0.9], "optB88-vdW": [-4.5, -1.6, 0.5], "RPBE": [-5.2, -2.1, 0.0], "range": [2.1, 1.6, 1.4], "range_without_RPBE": [2.1, 1.6, 1.4]}}}, "in_rev-vdW-DF2": {"apart": {"Zr(MeCp)2(CH3)*": "Zr to 2 Si; C to 1 Si and 1 Zr", "Zr(MeCp)2*": "Zr to 2 Si and 2 Zr", "CH3*": "C to 1 Si and 1 Zr; H to 1 Zr"}, "along_the_path": {"before": {"eV_against_the_top_on_the_structures_mesh": -0.3, "parting_Zr1–C2_Å": 2.69, "bonded": "Zr to 2 Si and 1 Zr; C to 1 Si"}, "top": {"eV_against_the_top_on_the_structures_mesh": 0.0, "parting_Zr1–C2_Å": 3.42, "bonded": "Zr to 2 Si and 1 Zr; C to 1 Si"}, "after": {"eV_against_the_top_on_the_structures_mesh": -0.03, "parting_Zr1–C2_Å": 3.66, "bonded": "Zr to 2 Si and 1 Zr; C to 1 Si and 1 Zr; H to 1 Zr"}}, "at_the_top": {"bonds_to_the_slab_Å": {"Zr1–Si(s)": [2.68, 2.88], "Zr1–Zr(s)": [3.62], "C2–Si(s)": [1.97]}, "own_bonds_Å": {"Zr1–C10": 2.56, "C6–C10": 1.5, "Zr1–C11": 2.51, "C10–C11": 1.42, "Zr1–C13": 2.49, "C11–C13": 1.43, "Zr1–C15": 2.53, "C13–C15": 1.42, "Zr1–C17": 2.55, "C10–C17": 1.43, "C15–C17": 1.42, "Zr1–C23": 2.55, "C19–C23": 1.5, "Zr1–C24": 2.53, "C23–C24": 1.42, "Zr1–C26": 2.5, "C24–C26": 1.42, "Zr1–C28": 2.55, "C26–C28": 1.42, "Zr1–C30": 2.55, "C23–C30": 1.43, "C28–C30": 1.42}, "bader_charge_e": 0.01, "bader_charges_e": {"Zr1": 1.68, "C2": -0.64, "C6": 0.03, "C10": -0.11, "C11": -0.15, "C13": -0.16, "C15": -0.15, "C17": -0.18, "C19": 0.04, "C23": -0.12, "C24": -0.14, "C26": -0.17, "C28": -0.17, "C30": -0.19}, "work_function_eV": {"clean": 4.93, "with_it": 3.69}, "d_band_centre_of_the_bonded_atoms_when_clean_eV": 1.31, "largest_move_of_a_slab_atom_Å": 0.25, "wavenumbers_cm-1": "74i 48 54 61 71 78 88 95 100 111 134 159 177 181 221 253 266 271 303 319 323 332 337 348 443 586 593 593 603 621 622 686 704 776 783 787 799 832 834 836 855 874 888 924 927 958 961 1004 1007 1007 1009 1026 1034 1053 1057 1209 1211 1223 1225 1230 1324 1331 1340 1360 1363 1374 1381 1383 1386 1389 1417 1421 1433 1439 1474 1476 2740 2925 2928 2950 2978 2982 3002 3010 3015 3067 3072 3116 3123 3130 3135 3142 3154", "structure_Å": "Zr1 0.00 0.00 2.15; C2 2.13 -2.64 1.69; H3 2.10 -3.72 1.42; H4 1.42 -2.54 2.53; H5 3.15 -2.43 2.04; C6 -0.08 3.53 3.02; H7 -1.05 3.42 3.52; H8 0.47 4.35 3.50; H9 -0.25 3.82 1.97; C10 0.72 2.26 3.11; C11 0.67 1.33 4.18; H12 0.02 1.40 5.04; C13 1.68 0.33 3.97; H14 1.90 -0.51 4.63; C15 2.36 0.66 2.77; H16 3.21 0.14 2.34; C17 1.77 1.84 2.24; H18 2.13 2.39 1.38; C19 -3.40 0.77 3.10; H20 -3.09 1.58 3.78; H21 -4.36 0.37 3.46; H22 -3.59 1.21 2.11; C23 -2.37 -0.32 3.03; C24 -1.49 -0.70 4.08; H25 -1.42 -0.22 5.05; C26 -0.75 -1.85 3.67; H27 -0.02 -2.38 4.27; C28 -1.22 -2.22 2.38; H29 -0.91 -3.10 1.81; C30 -2.21 -1.28 1.99; H31 -2.83 -1.32 1.09; Zr(s) -0.92 -1.43 -1.05; Si(s) 1.63 -1.41 0.23; Si(s) -1.12 1.28 0.08"}}, "notes": ["Whatever has over nine atoms other than H is in a wider cell than the rest. Each energy is taken against its own cell's clean slab."], "run_times": ["a search for a fragment's poses with the learned potential PET-MAD (121 atoms): 1,077 s on 16 vCPUs (AMD EPYC).", "a search for a step's saddles with the learned potential PET-MAD (121 atoms): 2,150 s on 16 vCPUs (Intel Xeon).", "rev-vdW-DF2 search for a saddle and its ends in our DFT code, with the learned potential PET-MAD choosing the steps, 2 runs (121 atoms): 621 to 2,427 s each on 16 vCPUs (AMD EPYC).", "rev-vdW-DF2 relaxation of a slab in our DFT code (90 atoms): 52 s on 16 vCPUs (AMD EPYC).", "rev-vdW-DF2 single point on a slab in our DFT code, with a search for lower electronic states, 3 runs (90 to 121 atoms): 38 to 238 s each on 16 vCPUs (AMD EPYC, Intel Xeon).", "r²SCAN+rVV10 single point on a slab in our DFT code, with a search for lower electronic states, 2 runs (90 to 121 atoms): 129 to 139 s each on 16 vCPUs (AMD EPYC).", "optB88-vdW single point on a slab in our DFT code, with a search for lower electronic states, 2 runs (90 to 121 atoms): 42 to 58 s each on 16 vCPUs (Intel Xeon).", "RPBE single point on a slab in our DFT code, with a search for lower electronic states, 2 runs (90 to 121 atoms): 32 to 39 s each on 16 vCPUs (AMD EPYC).", "searches for saddles and their ends with a learned potential, and not DFT (121 atoms): 26 s on one shared H100.", "rev-vdW-DF2 force constants of an adsorbate by finite differences in our DFT code, 6 runs (121 atoms): 499 to 1,133 s each on 16 vCPUs (AMD EPYC, Intel Xeon)."]}